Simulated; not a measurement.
{"formula": "URhGe2", "space_group": "Immm", "property": "relaxed structure and formation energy", "method": {"name": "r²SCAN", "program": "dft", "known_error": "On compounds of Pa to Cm in our tests, with or without rVV10, it missed over 50 measured formation enthalpies by 0.07 to 0.08 eV per atom and 147 volumes by 2.2% on average. Its competing phases and elements may have used any of our builds. Put on one zero, their energies agreed within 0.13 meV per atom in nine of ten, but about one magnetic run in fifty ended in another state."}, "notes": ["A learned potential took the relaxation's first steps, and DFT finished it. No distortion of lower symmetry was looked for, except any that an order of spins or orbitals brings, so the crystal may be unstable against one.", "In our tests the cohesive energies of 22 transition metals missed by 0.4 eV per atom on average, and a compound carries its elements' errors in proportion.", "In our tests the cohesive energies of Th to Cm missed by up to 1 eV per atom.", "The states at the Fermi level are averaged over about 0.1 eV.", "A label such as U1 counts that element's sites, in the structure's order.", "The formation energy is relative to α-U, fcc Rh and diamond Ge.", "Our list of phases has no other structure of this formula, so none was compared.", "A partly filled 5f shell has several states in r²SCAN, and a calculation can end in one that is up to 0.1 eV per atom above the lowest, with another gap and another ranking of the magnetic orders. In our tests, r²SCAN's volumes for metals with moments on uranium ran from 4% too small to 7% too large.", "The moments on uranium are the spins alone, without the orbital moment, which opposes the spin and is usually as large or larger. The real moments on uranium, and their order, may be quite different, and in many such metals they vanish.", "Uranium has no stable isotope, so this crystal is radioactive.", "DFT can miss strong correlation in the 5f bands of uranium, so the real states at the Fermi level may be quite different.", "r²SCAN can give a metal moments that are too large, or that the real one lacks, and can choose the wrong order."], "caution": "Some of these results are doubtful; see the notes after them.", "structure": {"cell": {"a": 4.301, "b": 8.85, "c": 16.125}, "sites": [["U", "4g", 0, 0.2426, 0], ["U", "4i", 0, 0, 0.2074], ["Rh", "8l", 0, 0.2475, 0.3552], ["Ge", "4i", 0, 0, 0.4241], ["Ge", "4j", 0.5, 0, 0.0757], ["Ge", "8l", 0, 0.3435, 0.1988]], "relaxed_in": "r²SCAN", "before_relaxation": {"source": "a calculated one from the Materials Project", "space_group": "Immm", "cell": {"a": 4.338, "b": 8.794, "c": 15.986}, "sites": [["U", "4g", 0, 0.2367, 0], ["U", "4i", 0, 0, 0.2048], ["Rh", "8l", 0, 0.2487, 0.3534], ["Ge", "4i", 0, 0, 0.4242], ["Ge", "4j", 0.5, 0, 0.076], ["Ge", "8l", 0, 0.3466, 0.1983]]}}, "values": {"formation_energy_eV_per_atom": -0.644, "energy_above_hull_meV_per_atom": 0, "cohesive_energy_eV_per_atom": 5.31, "band_gap_eV": 0.0, "states_at_fermi_level_per_eV_per_atom": 0.65, "unenhanced_sommerfeld_coefficient_mJ_per_K2_per_mol_of_atoms": 1.53, "density_g_per_cm3": 10.52, "volume_Å3_per_atom": 19.18, "magnetic_order": "antiferromagnetic", "kind_of_order_is_decided_in_this_method": true, "net_moment_μB_per_formula_unit": 0.0, "formation_energy_with_spin_orbit_eV_per_atom": -0.641, "band_gap_with_spin_orbit_eV": 0.0, "states_at_fermi_level_with_spin_orbit_per_eV_per_atom": 0.7, "dimensions_of_bonding": 3, "is_polar": false, "nearest_neighbours_Å": {"Ge–Ge": 2.44, "Rh–Ge": 2.46, "U–Ge": 2.97, "U–Rh": 3.18}, "neighbours": {"U1": "4 Rh at 3.18 Å and 10 Ge (4 at 3.27, 2 at 3.33 and 4 at 3.36 Å)", "U2": "9 Ge (8 at 2.97 to 3.04 and 1 at 3.49 Å) and 6 Rh (2 at 3.24 and 4 at 3.26 Å)", "Rh": "5 Ge (3 at 2.46, 1 at 2.50 and 1 at 2.66 Å) and 5 U (2 at 3.18, 1 at 3.24 and 2 at 3.26 Å)", "Ge1": "1 Ge at 2.45 Å, 2 Rh at 2.46 Å and 5 U (4 at 3.36 and 1 at 3.49 Å) [4 more Ge at 3.24 Å]", "Ge2": "1 Ge at 2.44 Å, 2 Rh at 2.50 Å and 6 U (2 at 3.02 and 4 at 3.27 Å)", "Ge3": "3 Rh (2 at 2.46 and 1 at 2.66 Å), 1 Ge at 2.77 Å and 4 U (2 at 2.97, 1 at 3.04 and 1 at 3.33 Å) [4 more Ge at 3.18 to 3.24 Å]"}, "shortest_distances_of_other_pairs_Å": {"U–U": 3.97}, "lowest_mixture_of_other_formulas": [{"formula": "URh2Ge2", "space_group": "I4/mmm", "share_of_atoms": 0.625, "formation_energy_eV_per_atom": -0.725, "structure_is_from": "the Materials Project"}, {"formula": "UGe2", "space_group": "Cmmm", "share_of_atoms": 0.375, "formation_energy_eV_per_atom": -0.403, "structure_is_from": "the Materials Project"}], "energy_above_that_mixture_meV_per_atom": -40}, "measured": ["Measured: saturation moment per atom 0.192 μB (single crystal, 2 K, SQUID magnetometry)."], "notes_on_the_results": {"notes": ["The values with spin–orbit coupling rest on a further run, with no atom moved and the spins started along c. All the others leave it out. With Pa to Cm we haven't tested the coupling's effect on the formation energy against measurement, and it can differ much between functionals and between programs. The coupling's change in the states at the Fermi level is only rough, above all near a band's edge, since its tetrahedra aren't corrected for the bands' curvature.", "The hull is built from a list of measured and predicted phases of these elements, in the same method. Most of those were relaxed by a learned potential and then loosely by DFT, which in a few left the potential's cell as it was. Where a further search of such a phase's structure and magnetic order ended lower and lowers the hull, that result counts.", "The relaxed crystal is itself among the listed phases, one from the Materials Project, and the Materials Project or the COD lists a sample in its space group.", "In its magnetic order, a distortion strains the crystal by up to 0.8% and shifts atoms by up to 0.05 Å, which is averaged out in the structure that is given."]}, "run_times": {"relaxation_and_ground_state": ["The learned potential PET-OMat, first guess at the structure, which DFT may not use (16 atoms): 12 s on 4 vCPUs (AMD EPYC).", "r²SCAN single point, 2 runs (16 atoms): 21 s (135 k-points, light settings) and 46 s (40 k-points, spin-polarised) on 4 vCPUs (AMD EPYC).", "r²SCAN single point, 10 runs (spin-polarised): from 40 s (16 atoms, 135 k-points, light settings) to 2.6 min (32 atoms, 180 k-points) on 16 vCPUs (AMD EPYC), summing to 11 min.", "r²SCAN relaxation, 2 runs (16 atoms, spin-polarised): 5.0 min (135 k-points, 8 steps) and 6.5 min (288 k-points, 5 steps) on 16 vCPUs (AMD EPYC).", "r²SCAN relaxation (32 atoms, 72 k-points, spin-polarised, 7 steps): 68 min on 32 vCPUs (AMD EPYC).", "r²SCAN single point, 14 runs (spin-polarised): from 54 s (16 atoms, 135 k-points, light settings) to 3.8 min (32 atoms, 120 k-points, light settings) on 16 vCPUs (AMD EPYC), summing to 31 min.", "r²SCAN relaxation, with its SCF unconverged (32 atoms, 72 k-points, spin-polarised): 7.0 min on 16 vCPUs (AMD EPYC).", "r²SCAN single point with band energies (32 atoms, 180 k-points, bands at 245 k-points, spin-polarised): 7.1 min on 16 vCPUs (AMD EPYC).", "r²SCAN single point with density of states (32 atoms, 36 k-points, 288-point k-mesh for the density of states, spin-polarised): 2.2 min on 16 vCPUs (AMD EPYC).", "r²SCAN+SOC single point with density of states (32 atoms, 36 k-points, 288-point k-mesh for the density of states): 9.1 min on 16 vCPUs (AMD EPYC).", "Together these used 57 vCPU-hours."]}}